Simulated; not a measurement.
{"formula": "C38H32Cl4Si2", "space_group": "P-1", "property": "Bader charges", "method": {"name": "r²SCAN+rVV10, with Bader's analysis of an all-electron density by linearised augmented plane waves (LAPW), on the structure that was relaxed by PAW", "program": "dft", "known_error": "We give no figure for the error by LAPW, which is used since the crystal has a C–C bond under 1.3 Å. How the electrons of a short C–C bond, triple or double, are divided between its two carbons is sensitive to the method and the basis, so those carbons' own charges are less sure than an element's mean."}, "notes": ["Sites are numbered by element in the order of the structure's list, and are given only where an element's atoms differ by 0.05 e or more.", "A Bader charge is not an oxidation state: in a salt it's usually smaller, and in an alloy it also counts how the atoms share the space.", "Our own script averages the atoms' charges, and gives any maximum of the density on a bond between two like atoms of a non-metal or metalloid to those atoms.", "The remaining notes are on the crystal's structure and ground state.", "In a crystal of molecules, the gap in r²SCAN+rVV10 was typically 35 to 45% narrower than by G₀W₀ in our tests."], "structure": {"cell": {"a": 7.49, "b": 9.922, "c": 12.606, "alpha": 111.08, "beta": 99.19, "gamma": 102.47}, "sites": [["Si", "2i", 0.118, 0.2587, 0.03], ["C", "2i", 0.0166, 0.0869, 0.7646], ["C", "2i", 0.0234, 0.9667, 0.3624], ["C", "2i", 0.0557, 0.1407, 0.8714], ["C", "2i", 0.0893, 0.2318, 0.3658], ["C", "2i", 0.097, 0.1384, 0.4249], ["C", "2i", 0.105, 0.7549, 0.9203], ["C", "2i", 0.1511, 0.388, 0.4287], ["C", "2i", 0.1667, 0.1986, 0.5473], ["C", "2i", 0.169, 0.902, 0.41], ["C", "2i", 0.1775, 0.0925, 0.6066], ["C", "2i", 0.2172, 0.4508, 0.5505], ["C", "2i", 0.2224, 0.3553, 0.6082], ["C", "2i", 0.2227, 0.7835, 0.3379], ["C", "2i", 0.2294, 0.4542, 0.0438], ["C", "2i", 0.2391, 0.9635, 0.5325], ["C", "2i", 0.2909, 0.198, 0.1123], ["C", "2i", 0.3465, 0.7234, 0.3877], ["C", "2i", 0.3597, 0.8988, 0.5801], ["C", "2i", 0.4146, 0.7799, 0.509], ["H", "2i", 0.034, 0.1817, 0.2711], ["H", "2i", 0.0812, 0.6693, 0.8314], ["H", "2i", 0.1447, 0.462, 0.3835], ["H", "2i", 0.1617, 0.8659, 0.9199], ["H", "2i", 0.1395, 0.4845, -0.0155], ["H", "2i", 0.1673, 0.7391, 0.2434], ["H", "2i", 0.2139, 0.7375, 0.9786], ["H", "2i", 0.2271, 0.0878, 0.1119], ["H", "2i", 0.2612, 0.5722, 0.6009], ["H", "2i", 0.2583, 0.5388, 0.1336], ["H", "2i", 0.2807, 0.1532, 0.6918], ["H", "2i", 0.3447, 0.2792, 0.2044], ["H", "2i", 0.3642, 0.46, 0.0202], ["H", "2i", 0.3907, 0.6318, 0.332], ["H", "2i", 0.4129, 0.1919, 0.0753], ["H", "2i", 0.4897, 0.2666, 0.4511], ["Cl", "2i", 0.2977, 0.4364, 0.7612], ["Cl", "2i", 0.4415, 0.9628, 0.7318]], "relaxed_in": "r²SCAN+rVV10", "starting_structure": "a measured one from the Crystallography Open Database"}, "values": {"mean_charges_e": {"Si": 2.97, "C": -0.15, "H": 0.03, "Cl": -0.25}, "charges_of_unlike_sites_e": {"C1": -0.59, "C2": 0.11, "C3": -0.38, "C4": -0.01, "C5": -0.02, "C6": -0.76, "C7": -0.01, "C8": 0.02, "C9": -0.01, "C10": 0.04, "C11": 0.01, "C12": 0.06, "C13": 0.0, "C14": -0.73, "C15": 0.02, "C16": -0.76, "C17": -0.01, "C18": 0.08, "C19": 0.02, "H1": 0.06, "H2": 0.01, "H3": 0.04, "H4": 0.02, "H5": 0.01, "H6": 0.05, "H7": 0.01, "H8": 0.02, "H9": 0.06, "H10": 0.0, "H11": 0.07, "H12": 0.01, "H13": 0.0, "H14": 0.03, "H15": 0.01, "H16": 0.06}, "mean_basin_volumes_Å3": {"Si": 4.4, "C": 11.1, "H": 7.1, "Cl": 31.3}}, "ground_state": {"method": "r²SCAN+rVV10", "program": "dft", "energy_above_hull_meV_per_atom": 235, "magnetic_order": "none"}, "notes_on_the_results": {"notes": ["The basins leave out 5% of the cell, where the density is under 0.001 electrons per bohr³."]}, "run_times": {"this_property": ["r²SCAN+rVV10 all-electron LAPW single point with Bader charges (76 atoms, 60 k-points): 7.1 min on 16 vCPUs (Intel Xeon)."]}}